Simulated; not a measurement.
{"formula": "C3H3BrN2", "space_group": "P2_1/c", "property": "electric field gradients and quadrupole couplings", "method": {"name": "r²SCAN+rVV10", "program": "dft", "known_error": "In our tests on 74 crystals, 83 quadrupole couplings of various elements lay typically 10% from the measured ones, and within 25% four times in five, though small ones can be far off."}, "notes": ["The gradients are for atoms at rest. Vzz is the tensor's principal value of largest size. A coupling is the size of eQVzz/h, for the isotope's tabulated quadrupole moment Q (Stone, IAEA, INDC(NDS)-0833, 2021). A site's number counts its element's sites in the structure's order.", "Our tests had no ²H, and no ¹⁴N in a molecule. Where water or a CH₃, NH₃ or NH₄ group turns, a measured coupling is an average, and can be far smaller.", "The remaining notes are on the crystal's structure and ground state.", "In a crystal of molecules, the gap in r²SCAN+rVV10 was typically 35 to 45% narrower than by G₀W₀ in our tests."], "caution": "Some of these results are doubtful; see the notes after them.", "structure": {"cell": {"a": 3.807, "b": 12.314, "c": 9.811, "beta": 107.21}, "sites": [["C", "4e", -0.0014, 0.2228, 0.0704], ["C", "4e", 0.2253, 0.1259, 0.5141], ["C", "4e", 0.2389, 0.1265, 0.6551], ["H", "4e", 0.0442, 0.2502, 0.3586], ["H", "4e", 0.1273, 0.6436, 0.4415], ["H", "4e", 0.3112, 0.0681, 0.4482], ["N", "4e", 0.0696, 0.2232, 0.4622], ["N", "4e", 0.098, 0.22, 0.6905], ["Br", "4e", 0.4422, 0.0188, 0.791]], "relaxed_in": "r²SCAN+rVV10", "starting_structure": "a measured one from the Crystallography Open Database"}, "values": {"sites": {"C1": {"Vzz_1e21_V_per_m2": -1.75, "asymmetry": 0.16}, "C2": {"Vzz_1e21_V_per_m2": -1.78, "asymmetry": 0.73}, "C3": {"Vzz_1e21_V_per_m2": 2.77, "asymmetry": 0.1}, "H1": {"Vzz_1e21_V_per_m2": 2.22, "asymmetry": 0.17, "isotope": "2H", "quadrupole_coupling_size_MHz": 0.154, "highest_NQR_line_MHz": 0.122}, "H2": {"Vzz_1e21_V_per_m2": 2.93, "asymmetry": 0.1, "isotope": "2H", "quadrupole_coupling_size_MHz": 0.202, "highest_NQR_line_MHz": 0.157}, "H3": {"Vzz_1e21_V_per_m2": 2.99, "asymmetry": 0.11, "isotope": "2H", "quadrupole_coupling_size_MHz": 0.207, "highest_NQR_line_MHz": 0.161}, "N1": {"Vzz_1e21_V_per_m2": 3.14, "asymmetry": 0.87, "isotope": "14N", "quadrupole_coupling_size_MHz": 1.55, "highest_NQR_line_MHz": 1.5}, "N2": {"Vzz_1e21_V_per_m2": -6.81, "asymmetry": 0.34, "isotope": "14N", "quadrupole_coupling_size_MHz": 3.37, "highest_NQR_line_MHz": 2.81}, "Br": {"Vzz_1e21_V_per_m2": 75.5, "asymmetry": 0.03, "Vzz_axis": "towards a neighbouring C", "isotope": "79Br", "quadrupole_coupling_size_MHz": 563, "highest_NQR_line_MHz": 282}}}, "ground_state": {"method": "r²SCAN+rVV10", "program": "dft", "energy_above_hull_meV_per_atom": 301, "magnetic_order": "none"}, "notes_on_the_results": {"notes": ["Among the atoms of Br, Vzz lies along 2 different directions.", "By Löwdin's projections, Br's p orbital along the axis of Vzz holds 1.20 electrons, and the two across it 1.94 each on average. These counts move charge from anions to cations, so they compare only between sites with like neighbours, and to about 0.03 electron. In our tests such counts followed large changes of a gradient, but not always those of about 10%.", "Where the asymmetry is near 1, Vzz's sign and axis say little.", "The remaining notes are on the crystal's structure and ground state.", "Its volume ends 6% smaller than in the measured structure from which it began. The calculation leaves out thermal and zero-point expansion."]}, "run_times": {"this_property": ["r²SCAN+rVV10 single point with electric field gradients (36 atoms, 84 k-points): 13 s on 16 vCPUs (AMD EPYC).", "r²SCAN+rVV10 single point (36 atoms, 84 k-points): 11 s on 16 vCPUs (AMD EPYC).", "Together these used 6.4 vCPU-minutes."]}}